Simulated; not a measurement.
{"property": "formation energy and charge levels of a defect in a 2D semiconductor or insulator", "host": "monolayer WTe₂ (2H)", "formula": "WTe2", "defect": "Mn on a site of W", "symbol": "Mn_W", "series": ["Atoms on a site of W, in monolayer WTe₂, with what is put in changing", "Monolayers with Mn on the site of a cation, with the host changing"], "method": "Plane-wave PAW DFT in our DFT code, on a free-standing monolayer that repeats only in its plane, with no symmetry and no vibrations. r²SCAN+rVV10 made 83 rough relaxations in a cell of 36 sites at one k-point, from different sites, remade bonds, random moves and net spins, and from the lowest neutral shapes among 120 relaxations in a learned potential. The search had no starts from the learned potential PET-MAD. In 3,051 other cases its starts gave a neutral form over 0.1 eV (4% of a typical gap) below the other first starts' in 1.0%, and such a form of another defect in 2.4%. That test covered only neutral states. r²SCAN+rVV10 relaxed the lowest few at each charge in the main cell of 108 sites at Γ, and HSE06, which has no dispersion here, relaxed the lowest few of those, and each charge's shape at the next. r²SCAN+rVV10 also tried HSE06's lowest. rev-vdW-DF2 relaxed only r²SCAN+rVV10's lowest, or failing that HSE06's. Each of these three functionals has its own lattice, which is held. Forces were brought under 0.025 eV/Å. The charges from −2 to +2 were tried. The screened hybrid is a single point on HSE06's structure. It is r²SCAN with a share of exact exchange that follows the sheet's calculated screening, from 5% at short range to 100% at long range. Spin–orbit coupling is only in the values that name it, which are single points with any moment along the normal. Each listed charge's lowest state in the main cell was tested by our DFT code's search for lower electronic states. A charged cell is corrected to a lone defect by our own form of the dielectric-slab correction (after Komsa and others, Phys. Rev. X 4, 031044), with r²SCAN+rVV10's static polarisabilities and the far atoms' potentials. The large cell has 243 sites.", "lab_check_and_known_error": "This kind missed its lab check for levels, sites and ionisation energies, and passed it for the type of doping. The levels were measured by tunnelling in Mo and W dichalcogenides on substrates, while these sheets are free, and are themselves uncertain by 0.1 to 0.35 eV. With spin–orbit shifts added, HSE06's one-electron levels missed 21 measured depths by 0.30 eV on average (14% of the gap, against a mark of 10%), mostly by being shallower, and ordered 87% of clearly different pairs rightly. Its charge transition levels missed 12 by 0.29 eV (15%), the screened hybrid's by 0.27 (14%), and both ordered only 55% rightly. HSE06 had the measured type of doping in 24 of 26 cases, and the site, shape or spin in 10 of 14, some of them measured on thicker crystals, and two hosts' ionisation energies missed by 3% on average. Before doubtful measurements were set aside those were 25 of 29, 10 of 15 and, for three hosts, 6%. No formation energy was checked against a measurement. In r²SCAN+rVV10, and mostly in Mo and W dichalcogenides, a cell about twice as large moved formation energies and levels by 0.02 eV on average (under 1% of the mean energy or gap), though a shallow carrier's can move by 0.2. In that functional VASP repeated 49 formation energies to 0.02 eV on average (0.7% of their mean size), and 99 levels to under 0.01 eV (0.3% of the gap). In 59 cases from across this kind, a search with three times the starts found an HSE06 state that was over 0.1 eV lower (4% of a typical gap) at 10 of 195 charges, by up to 0.85 eV, though at none in a Mo or W dichalcogenide.", "definitions": "A defect counts as named while its guests stay near their sites and no other atom leaves its own by most of a bond. Other defects of the same atoms, such as swaps, weren't searched in full. Charge transition levels are thermodynamic, between the lowest shapes and spins found at each charge, and include the weakly screened energy of charging a sheet in vacuum. Of the band gaps, only the screened hybrid's and G₀W₀'s have that energy too, so a level just beyond another method's edge (a negative depth) can be inside a free sheet's gap. The screened hybrid's depths can be a few tenths of an eV too large, as its gap is mostly wider than G₀W₀'s and lacks spin–orbit coupling. A substrate or a dielectric would narrow the gap, and make donors and acceptors shallower. A carrier spreads over the cell if its mean weight on the outer half of the atoms is over 60% of that on all. A charge that is only such a carrier isn't counted, and a method that doesn't hold a charge has no value for its levels. A defect that is positive at mid-gap acts as a donor, and one that is negative as an acceptor, while a neutral one may still be a deep trap. There two charges are given where a level lies within 0.1 eV, and a neutral defect's spread carrier counts as given up. The screening length is 2π times the in-plane polarisability. One-electron levels are Kohn–Sham eigenvalues above that method's valence band, aligned by the far atoms with no charge correction. They're among the ten bands on either side of the last filled one, less those that spread over the cell. Without spin or spin–orbit coupling each holds two electrons. HSE06's solid reservoirs have r²SCAN+rVV10's cells, which are scaled to its own minimum unless they hold layers, chains or molecules. In a limit that is rich in one of the host's elements, the monolayer sets the other's, and no further compound is considered. A method in which the monolayer is unstable against its elements has no such limits. Heights count from the bent sheet, and nearest atoms are in Å from the defect's middle, with z along the normal. Moments are Hirshfeld's. A small v is a vacancy.", "notes": ["This semiconducting 2H form of WTe₂ is metastable. In r²SCAN+rVV10 the 1T′ monolayer is 0.12 eV lower for each formula unit.", "The functionals differ over magnetic metals, and HSE06 suits them least, so formation energies from metallic Mn are less sure, though the levels don't rest on that. In HSE06, r²SCAN+rVV10 and rev-vdW-DF2 that metal has 4.0, 2.8 and 0.5 μB, and a cohesion of 2.3, 3.3 and 4.0 eV an atom.", "Mn_W(+1) has opposed moments in HSE06, which favours them, so it may be a broken-symmetry stand-in for the true spin state. Its largest moment is 3.5 μB there, and 2.9 in r²SCAN+rVV10.", "Mn_W(+1) ended with other moments in rev-vdW-DF2 than it started with.", "Mn_W(0) has opposed moments in HSE06, which favours them, so it may be a broken-symmetry stand-in for the true spin state. Its largest moment is 3.5 μB there, and 2.9 in r²SCAN+rVV10.", "Mn_W(0) ended with other moments in rev-vdW-DF2 than it started with.", "Mn_W(-1) has opposed moments in HSE06, which favours them, so it may be a broken-symmetry stand-in for the true spin state. Its largest moment is 3.5 μB there, and 3.0 in r²SCAN+rVV10.", "Mn_W(-1) ended with other moments in rev-vdW-DF2 than it started with.", "At the charge +2, r²SCAN+rVV10 didn't hold a further hole at the defect."], "host_values": {"lattice_constants_Å": {"HSE06": [3.52], "r²SCAN+rVV10": [3.538], "rev-vdW-DF2": [3.541]}, "bonds_in_HSE06_Å": {"W–Te": [2.71]}, "band_gap_eV": {"HSE06": 1.53, "screened hybrid": 1.9, "r²SCAN+rVV10": 1.18, "rev-vdW-DF2": 1.1, "r²SCAN+rVV10 with spin–orbit coupling": 0.86, "G₀W₀ from r²SCAN, on HSE06's structure": 1.71}, "valence_band_from_the_vacuum_eV": {"HSE06": -5.0, "screened hybrid": -5.2, "r²SCAN+rVV10": -4.88, "rev-vdW-DF2": -4.9, "r²SCAN+rVV10 with spin–orbit coupling": -4.59}, "static_screening_length_in_r²SCAN+rVV10_Å": 61.4, "carriers_trapped_by_the_perfect_sheet": {"about": "In the same cells and methods, the sheet with no defect was searched for a pair of holes or of electrons that traps itself, from joined atoms and broken bonds, and in HSE06 for a single carrier, from a few distortions. A positive depth means that they are lower trapped than in the band, and a negative one that the state is metastable. No barrier to trapping was calculated, and none of this was checked against a measurement.", "states": [{"carriers": "an electron", "structure_in_HSE06": "No bond is made or broken. The largest moment is 0.49 μB, on W.", "transition": "(0/-1)", "below_the_conduction_band_eV": {"HSE06": -0.28, "screened hybrid": -0.08}}]}, "formation_energy_eV_per_formula_unit": {"HSE06": -0.39, "r²SCAN+rVV10": 0.01, "rev-vdW-DF2": 0.06}}, "formation_energy_when_neutral_eV": {"from α-Mn and bcc W": {"HSE06": 0.76, "r²SCAN+rVV10": 0.3, "rev-vdW-DF2": 0.52, "r²SCAN+rVV10 in the large cell": 0.32}, "on the two limits": "They are lower bounds, since a guest's own compounds with the host's elements may form first, which can raise them by several eV.", "W-rich, with Mn from α-Mn": {"HSE06": 0.76}, "Te-rich, with Mn from α-Mn": {"HSE06": 0.37}}, "charge_with_the_Fermi_level_at_mid_gap": {"HSE06": "0", "screened hybrid": "0", "r²SCAN+rVV10": "0", "rev-vdW-DF2": "0"}, "charges_stable_within_the_gap": {"HSE06": [1, 0, -1], "screened hybrid": [1, 0, -1]}, "charge_transition_levels": [{"transition": "(+1/0)", "from_the_vacuum_eV": {"HSE06": -4.65, "screened hybrid": -4.64, "r²SCAN+rVV10": -4.68, "rev-vdW-DF2": -4.72, "r²SCAN+rVV10 with spin–orbit coupling": -4.64, "r²SCAN+rVV10 in the large cell": -4.68}, "above_the_valence_band_eV": {"HSE06": 0.35, "screened hybrid": 0.56, "r²SCAN+rVV10": 0.19, "rev-vdW-DF2": 0.17, "r²SCAN+rVV10 with spin–orbit coupling": -0.05, "r²SCAN+rVV10 in the large cell": 0.2}, "below_the_conduction_band_eV": {"HSE06": 1.18, "screened hybrid": 1.34, "r²SCAN+rVV10": 0.98, "rev-vdW-DF2": 0.92, "r²SCAN+rVV10 with spin–orbit coupling": 0.91, "r²SCAN+rVV10 in the large cell": 0.98}}, {"transition": "(0/-1)", "from_the_vacuum_eV": {"HSE06": -4.0, "screened hybrid": -4.0, "r²SCAN+rVV10": -4.03, "rev-vdW-DF2": -3.99, "r²SCAN+rVV10 with spin–orbit coupling": -4.0, "r²SCAN+rVV10 in the large cell": -4.04}, "above_the_valence_band_eV": {"HSE06": 0.99, "screened hybrid": 1.2, "r²SCAN+rVV10": 0.85, "rev-vdW-DF2": 0.9, "r²SCAN+rVV10 with spin–orbit coupling": 0.59, "r²SCAN+rVV10 in the large cell": 0.84}, "below_the_conduction_band_eV": {"HSE06": 0.53, "screened hybrid": 0.7, "r²SCAN+rVV10": 0.33, "rev-vdW-DF2": 0.19, "r²SCAN+rVV10 with spin–orbit coupling": 0.27, "r²SCAN+rVV10 in the large cell": 0.33}}, {"transition": "(-1/-2)", "from_the_vacuum_eV": {"HSE06": -3.26, "screened hybrid": -3.25, "r²SCAN+rVV10": -3.28, "rev-vdW-DF2": -3.21, "r²SCAN+rVV10 with spin–orbit coupling": -3.25, "r²SCAN+rVV10 in the large cell": -3.33}, "above_the_valence_band_eV": {"HSE06": 1.73, "screened hybrid": 1.95, "r²SCAN+rVV10": 1.6, "rev-vdW-DF2": 1.69, "r²SCAN+rVV10 with spin–orbit coupling": 1.34, "r²SCAN+rVV10 in the large cell": 1.55}, "below_the_conduction_band_eV": {"HSE06": -0.21, "screened hybrid": -0.05, "r²SCAN+rVV10": -0.43, "rev-vdW-DF2": -0.59, "r²SCAN+rVV10 with spin–orbit coupling": -0.48, "r²SCAN+rVV10 in the large cell": -0.37}, "notes_on_the_results": {"caution": ["In HSE06 and the screened hybrid the perfect sheet's own level for trapped electrons is deeper than this one or within 0.2 eV of it, so in this step the defect holds them little better, if at all."]}}], "agreement_of_the_methods": "HSE06, r²SCAN+rVV10 and rev-vdW-DF2 agree on the sign of the formation energy from the elements, and span 0.46 eV, or 61% of the largest. HSE06, screened hybrid, r²SCAN+rVV10 and rev-vdW-DF2 agree on its charge at mid-gap. From the vacuum, the 4 functionals' (+1/0) levels span 0.08 eV, or 5% of HSE06's gap. From the vacuum, the 4 functionals' (0/-1) levels span 0.04 eV, or 3% of HSE06's gap. From the vacuum, the 4 functionals' (-1/-2) levels span 0.07 eV, or 5% of HSE06's gap.", "states": [{"charge": 1, "method": "HSE06", "net_spin_μB": 0, "structure": "One Mn lies on a site of W, with 6 Te at 2.69 Å.", "largest_moments_μB": ["Mn 3.52", "W -0.35", "W -0.35", "W -0.35", "W -0.35", "W -0.35", "W -0.35"], "Bader_charges_e": ["Mn +0.76"], "one_electron_levels_in_the_gap_eV": {"HSE06": ["0.89: up, empty, 69% on W, 27% on Te", "0.93 (×2): up, empty, 62% on W, 34% on Te", "1.09 (×2): up, empty, 73% on Te, 15% on Mn, 11% on W", "1.30: down, empty, 80% on W, 20% on Te"], "r²SCAN+rVV10 with spin–orbit coupling": ["0.28: empty", "0.31: empty", "0.45: empty", "0.71: empty", "0.75: empty", "0.80: empty"]}, "charge_correction_eV": 0.66, "nearest_atoms": ["Mn 0.00 0.00 0.00", "Te 0.00 2.07 1.72", "Te 0.00 2.07 -1.72", "Te -1.79 -1.03 -1.72", "Te 1.79 -1.03 1.73", "Te 1.79 -1.03 -1.72", "Te -1.79 -1.03 1.73", "W -1.82 3.15 0.00", "W 3.64 0.00 0.00", "W -3.64 0.00 0.00", "W 1.82 -3.15 0.00", "W 1.82 3.15 0.00", "W -1.82 -3.15 0.00"], "next_states_found": [{"higher_by_eV": {"HSE06": 0.22}, "net_spin_μB": 2, "structure": "One Mn lies 0.15 Å sideways from a site of W, with 6 Te at 2.65 (×2) and 2.72 (×4) Å and 2 W at 3.50 Å. Its moments are opposed (a broken-symmetry state), so this isn't a true gap between multiplets."}, {"higher_by_eV": {"HSE06": 0.45}, "net_spin_μB": 4, "structure": "One Mn lies 0.17 Å sideways from a site of W, with 6 Te at 2.67 (×4) and 2.76 (×2) Å and 2 W at 3.50 Å. Its moments are opposed (a broken-symmetry state), so this isn't a true gap between multiplets."}]}, {"charge": 0, "method": "HSE06", "net_spin_μB": 1, "structure": "One Mn lies 0.12 Å sideways from a site of W, with 6 Te at 2.66 (×2) and 2.70 (×4) Å and 2 W at 3.54 Å.", "largest_moments_μB": ["Mn 3.52", "W -0.36", "W -0.36", "W -0.34", "W -0.34", "Te -0.17", "Te -0.17"], "Bader_charges_e": ["Mn +0.77"], "one_electron_levels_in_the_gap_eV": {"HSE06": ["0.32: up, filled, 65% on W, 31% on Te", "0.97: up, empty, 66% on W, 30% on Te", "1.09: up, empty, 60% on W, 36% on Te", "1.18: up, empty, 71% on Te, 17% on Mn, 12% on W", "1.24: up, empty, 74% on Te, 14% on Mn, 11% on W", "0.15: down, filled, 68% on W, 29% on Te", "1.39: down, empty, 78% on W, 21% on Te"], "r²SCAN+rVV10 with spin–orbit coupling": ["0.11: filled", "0.38: empty", "0.55: empty", "0.80: empty"]}, "nearest_atoms": ["Mn 0.00 0.00 0.00", "Te 0.13 2.09 1.70", "Te 0.13 2.09 -1.70", "Te 1.88 -0.92 1.70", "Te 1.88 -0.92 -1.70", "Te -1.73 -0.99 -1.76", "Te -1.73 -0.99 1.76", "W -1.75 -3.07 0.00", "W -3.54 0.02 0.00", "W -1.69 3.22 0.00", "W 1.94 -3.06 0.00", "W 2.01 3.16 0.00", "W 3.74 0.16 0.00"], "next_states_found": [{"higher_by_eV": {"HSE06": 0.21}, "net_spin_μB": 3, "structure": "One Mn lies 0.12 Å sideways from a site of W, with 6 Te at 2.64 (×2) and 2.72 (×4) Å and 4 W at 3.50 (×2) and 3.60 (×2) Å."}, {"higher_by_eV": {"HSE06": 0.4}, "net_spin_μB": 5, "structure": "One Mn lies 0.13 Å sideways from a site of W, with 6 Te at 2.67 (×4) and 2.76 (×2) Å and 2 W at 3.50 Å."}]}, {"charge": -1, "method": "HSE06", "net_spin_μB": 2, "structure": "One Mn lies 0.15 Å sideways from a site of W, with 6 Te at 2.66 (×4) and 2.71 (×2) Å and 2 W at 3.51 Å.", "largest_moments_μB": ["Mn 3.53", "W -0.32", "W -0.32", "Te -0.18", "Te -0.18", "W 0.15", "W 0.14"], "Bader_charges_e": ["Mn +0.78"], "one_electron_levels_in_the_gap_eV": {"HSE06": ["0.43 (×2): up, filled, 64% on W, 32% on Te", "1.17: up, empty, 59% on W, 37% on Te, 5% on Mn", "1.33: up, empty, 69% on Te, 18% on Mn, 12% on W", "1.37: up, empty, 74% on Te, 14% on Mn, 11% on W", "0.02: down, filled, 64% on W, 30% on Te, 6% on Mn", "0.21 (×2): down, filled, 66% on W, 30% on Te"], "r²SCAN+rVV10 with spin–orbit coupling": ["0.18: filled", "0.24: filled", "0.63: empty"]}, "charge_correction_eV": 0.66, "nearest_atoms": ["Mn 0.00 0.00 0.00", "Te 1.85 -1.07 1.65", "Te 1.86 -1.07 -1.66", "Te 0.16 2.01 1.73", "Te 0.16 2.01 -1.74", "Te -1.66 -1.15 1.73", "Te -1.66 -1.15 -1.74", "W -1.61 3.12 0.00", "W -3.50 -0.16 0.00", "W 3.78 0.00 0.00", "W 2.01 3.05 0.00", "W 1.89 -3.27 0.00", "W -1.63 -3.27 0.00"], "next_states_found": [{"higher_by_eV": {"HSE06": 0.14}, "net_spin_μB": 4, "structure": "One Mn lies 0.15 Å sideways from a site of W, with 6 Te at 2.63 (×2) and 2.72 (×4) Å and 2 W at 3.51 Å."}]}, {"charge": -2, "method": "HSE06", "net_spin_μB": 3, "structure": "One Mn lies on a site of W, with 6 Te at 2.67 Å.", "largest_moments_μB": ["Mn 3.60", "Te -0.13", "Te -0.13", "Te -0.12", "Te -0.12", "Te -0.12", "Te -0.12"], "Bader_charges_e": ["Mn +0.82"], "one_electron_levels_in_the_gap_eV": {"HSE06": ["0.47: up, filled, 69% on W, 27% on Te", "0.65 (×2): up, filled, 60% on W, 36% on Te", "1.45 (×2): up, empty, 71% on Te, 17% on Mn, 12% on W", "0.28: down, filled, 63% on W, 31% on Te, 7% on Mn", "0.36 (×2): down, filled, 64% on W, 30% on Te, 5% on Mn"], "r²SCAN+rVV10 with spin–orbit coupling": ["0.03: filled", "0.24 (×2): filled", "0.34: filled", "0.49: filled"]}, "charge_correction_eV": 2.65, "nearest_atoms": ["Mn 0.00 0.00 0.00", "Te 1.79 -1.03 1.69", "Te 1.79 -1.03 -1.69", "Te 0.00 2.06 -1.70", "Te -1.79 -1.03 1.70", "Te -1.79 -1.03 -1.70", "Te 0.00 2.06 1.70", "W -1.82 -3.18 0.00", "W 1.85 3.16 0.00", "W -1.85 3.17 0.00", "W -3.67 0.02 0.00", "W 1.82 -3.19 0.00", "W 3.67 0.02 0.00"], "next_states_found": [{"higher_by_eV": {"HSE06": 0.26}, "net_spin_μB": 5, "structure": "One Mn lies 0.23 Å sideways from a site of W, with 6 Te at 2.64 (×2), 2.69 (×2), 2.91 and 2.93 Å and 3 W at 3.42, 3.52 and 3.54 Å. Its moments are opposed (a broken-symmetry state), so this isn't a true gap between multiplets."}]}], "run_times": ["r²SCAN+rVV10 single point in our DFT code (36 atoms): 15 s on 4 vCPUs (AMD EPYC).", "r²SCAN+rVV10 rough relaxations of the search, up to eight in turn, in our DFT code, 20 runs (36 atoms): 64 to 1,337 s each on 4 vCPUs (AMD EPYC 9755).", "relaxations with a learned potential, and not DFT (36 atoms): 5 s on one shared H100.", "r²SCAN+rVV10 single point in our DFT code, 6 runs (108 atoms): 45 to 313 s each on 16 vCPUs (AMD EPYC, AMD EPYC 9755, Intel Xeon 6975P-C, Intel Xeon Platinum 8488C).", "r²SCAN+rVV10 relaxation in our DFT code, 17 runs (108 atoms): 261 to 670 s each on 16 vCPUs (AMD EPYC 9755, Intel Xeon 6975P-C).", "HSE06 single point in our DFT code (108 atoms): 13 s on one H100.", "HSE06 relaxation in our DFT code, 20 runs (108 atoms): 20 to 78 s each on one H100.", "HSE06 search for a lower electronic state in our DFT code, 4 runs (108 atoms): 53 to 91 s each on one H100.", "r²SCAN+rVV10 search for a lower electronic state in our DFT code, 4 runs (108 atoms): 553 to 721 s each on 16 vCPUs (AMD EPYC 9755, Intel Xeon 6975P-C).", "screened hybrid single point in our DFT code (108 atoms): 33 s on one H200.", "screened hybrid single point with a search for a lower electronic state in our DFT code, 4 runs (108 atoms): 123 to 161 s each on one H100.", "rev-vdW-DF2 single point in our DFT code (108 atoms): 26 s on 16 vCPUs (AMD EPYC).", "rev-vdW-DF2 relaxation with a search for a lower electronic state in our DFT code, 4 runs (108 atoms): 378 to 659 s each on 16 vCPUs (AMD EPYC 9755).", "r²SCAN+rVV10 spin–orbit single point in our DFT code (108 atoms): 17 s on one H200.", "r²SCAN+rVV10 spin–orbit single point with a search for a lower electronic state in our DFT code, 4 runs (108 atoms): 43 to 90 s each on one H100.", "r²SCAN+rVV10 single point in our DFT code (243 atoms): 15 s on one H200.", "r²SCAN+rVV10 relaxation in our DFT code, 4 runs (243 atoms): 31 to 41 s each on one H100."]}